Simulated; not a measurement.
{"formula": "Al", "space_group": "Fm-3m", "property": "relaxed structure and ground state", "method": {"name": "optB88-vdW", "program": "VASP 6.6.1", "in_general": "The crystal is relaxed with density functional theory in VASP, a plane-wave PAW code, using optB88-vdW, a nonlocal van der Waals functional, with spin. DFT starts from a learned potential's guess (PET-MAD or PET-OMat) where that lies near the starting structure, and from the starting structure too where the guess goes far. A few collinear magnetic orders are tried wherever a moment survives, and the relaxation keeps the starting symmetry unless such an order lowers it. All this is at 0 K, for perfectly ordered crystals, without zero-point energy, spin–orbit coupling or a Hubbard U. VASP gives the energies, forces and stresses, and our own optimiser moves the atoms and the cell, with the stress corrected for the finite cutoff."}, "values": {"volume_Å3_per_atom": 16.66, "density_g_per_cm3": 2.69, "formation_energy_eV_per_atom": 0.0, "band_gap_eV": 0.0, "magnetic_order": "none"}, "structure": {"cell": {"a": 4.054}, "sites": [["Al", "4a", 0, 0, 0]], "relaxed_in": "optB88-vdW", "starting_structure": "a measured one from the Crystallography Open Database", "before_relaxation": {"space_group": "Fm-3m", "cell": {"a": 4.05}, "sites": [["Al", "4a", 0, 0, 0]]}}, "measured": ["Measured at 298 K: a = 4.050 Å (Straumanis, Journal of Applied Physics, 1949; COD 9012002). The relaxed volume is 0.3% larger."], "notes_on_the_results": {"notes": ["Relaxed Al: space group Fm-3m, 1 atom in the primitive cell, 16.66 Å³ per atom, 2.69 g/cm³", "Neighbours: Al has 12 Al at 2.87 Å [cuboctahedron].", "Formation energy: 0.000 eV per atom, from fcc Al (space group Fm-3m).", "Magnetism: no moments survive from a start with parallel spins.", "Band gap (optB88-vdW): none, so it is a metal. The density of states at the Fermi level, averaged over about 0.1 eV, is 0.40 per eV per atom."]}, "run_times": {"this_calculation": ["VASP, optB88-vdW single point (1 atom, 7×7×7 k-mesh, spin-polarised, light settings): 7 s on 16 vCPUs (AMD EPYC).", "The learned potential PET-OMat, finite-difference Hessian to precondition DFT's relaxation, 2 runs (1 atom): 11 s each on 4 vCPUs (AMD EPYC).", "VASP, optB88-vdW relaxation, 2 runs (1 atom, 3 steps): 23 s (19×19×19 k-mesh) and 25 s (14×14×14 k-mesh) on 16 vCPUs (AMD EPYC).", "VASP, optB88-vdW single point with band energies (1 atom, 14×14×14 k-mesh, bands at 199 k-points): 11 s on 16 vCPUs (AMD EPYC).", "Together these used 19 vCPU-minutes."]}}